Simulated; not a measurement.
{"material": "BiAlO₃/YAlO₃ on BiAlO₃(001)", "family": "junctions of perovskite oxides", "design": {"substrate": "BiAlO3", "face": "001", "first": "BiAlO3", "second": "YAlO3"}, "junction": "BiAlO₃/YAlO₃ on BiAlO₃(001)", "structure": "perovskite", "substrate": "BiAlO₃", "face": "(001)", "method": {"program": "dft", "version": "0.2.0 for most permittivities and relaxations of superlattices", "settings": "PAW at 520 eV. Each layer is relaxed in r²SCAN as a strained bulk crystal. Its band edges are those of a dielectric-dependent hybrid, which is PBE0 with its share of exact exchange set once to the inverse of the layer's electronic permittivity in r²SCAN. r²SCAN adds the shifts from a finer k-mesh and from spin–orbit coupling. The potentials at the atoms of an r²SCAN superlattice line up the two layers, whose middles are held while the interfaces relax, and the barriers are the mean of its two interfaces'."}, "check_against_measurements": {"summary": "The barrier for holes was compared with five measured junctions (Schafranek et al., 2011; Treske et al., 2015; Baniecki et al., 2017; Kim et al., 2019; Hoffmann et al., 2026), which are too few for a verdict. Two of the five are photoemission values that their authors think 0.3 and 0.4 eV too small, and two more junctions were left out since laboratories disagree. Its mean error was 0.58 eV in a value, more than the measured values' mean size of 0.34 eV, and 0.43 eV in a change between two junctions, which beats predicting no change (0.73 eV) only through one of the five. Two barriers calculated as 1.1 eV were measured as 0.16 and 0.30 eV, and one calculated as −0.54 eV as 0.15 eV. HSE06, which hadn't been chosen beforehand, did better on the same five, with 0.37 eV in a value and 0.16 eV in a change. The barrier for electrons did worse than predicting no change, with a mean error of 1.2 eV on six junctions, whose values were derived from valence offsets and gaps, or from tunnelling fits that their authors call underestimates (Kim et al., 2017 and 2019; Cho et al., 2021). Alloys and the gaps are unchecked.", "properties": {"barrier for holes": {"bar": "missed, with too few cases, an error in a change of 0.43 eV, against a bar of 0.35 and 0.73 for predicting no change, and an error in a value of 0.58 eV, against a bar of 0.17", "least_change_taken_as_resolved": "0.75 eV"}}, "failed": {"barrier for electrons": "an error in a change of 0.83 eV, against a bar of 0.13 and 0.27 for predicting no change"}}, "warnings": "An alloy is one small ordered cell, the interfaces are undoped, and the atoms don't vibrate. Whether a layer could be grown, or would relax its strain, separate or take another structure, is untested. Each bulk layer keeps a centre of inversion, so a ferroelectric is calculated unpolarised. The superlattice's free planes can polarise. In five junctions with a titanate, barring their moves in the plane changed the r²SCAN line-up by up to 0.05 eV. Relaxed in the DFT code's r²SCAN, eleven alloys' lattice constants lay from 0.1% below to 0.8% above the interpolated ones, so an alloy's strains can be out by that much. Two B cations in equal amounts are in rock-salt order, whose gap may be far from a random alloy's. The layers share an AO plane at one interface and a BO₂ plane at the other, and the barriers are the mean of the two. Those planes leave no charge even where the cations' valences differ, so any electron gas is left out.", "definitions": "The barrier for electrons is the second layer's conduction edge less the first's, and that for holes is the first's valence edge less the second's. Of the four methods, the last is the result, and the only one that the check against measurements speaks of. The substrate only sets the lattice in the plane. Strain is positive under tension, against a lattice that in an alloy is interpolated linearly between calculated ones.", "barriers_from_the_first_layer_into_the_second_eV": {"r²SCAN": {"electrons": 2.368, "holes": 0.774}, "HSE06": {"electrons": 2.623, "holes": 1.01}, "dielectric-dependent hybrid": {"electrons": 2.882, "holes": 1.516}, "that hybrid with spin–orbit coupling": {"electrons": 3.465, "holes": 1.465}}, "calculated_alignment": "straddling (type I)", "layers": [{"material": "BiAlO₃", "is_an_ordered_model_of_an_alloy": false, "strains_along_the_cell_vectors_in_the_plane_percent": [0.0, 0.0], "principal_strains_in_the_plane_percent": [0.0, 0.0], "strain_along_the_growth_percent": -0.19, "mean_bonds_A": {"Al–O": 1.921}, "mean_B_O_B_angles_degrees": {"in the plane": 159.6, "across the plane": 159.1}, "electronic_permittivity_r2scan": 6.09, "share_of_exact_exchange": 0.164, "orbitals_of_the_edges_r2scan": {"valence": {"O 2s": 0.009, "O 2p": 0.839, "Bi 6s": 0.131, "Bi 6p": 0.014}, "conduction": {"O 2s": 0.128, "O 2p": 0.141, "Al 3s": 0.007, "Bi 6p": 0.723}}, "gap_eV": {"r²SCAN": 2.832, "HSE06": 3.427, "dielectric-dependent hybrid": 3.518, "that hybrid with spin–orbit coupling": 2.973}, "structure_before_relaxing_A": {"symbols": ["O", "O", "O", "O", "O", "O", "O", "O", "O", "O", "O", "O", "Al", "Al", "Al", "Al", "Bi", "Bi", "Bi", "Bi"], "cell": [[5.35, 0.0, 0.0], [0.0, 5.35, 0.0], [0.0, 0.0, 7.565]], "positions": [[1.20375, 1.47125, -0.189151], [3.87875, 1.20375, 0.189151], [1.47125, 4.14625, -0.189151], [4.14625, 3.87875, 0.189151], [0.267463, 0.0, 1.89125], [2.407537, 2.675, 1.89125], [1.20375, 1.47125, 3.971651], [3.87875, 1.20375, 3.593349], [1.47125, 4.14625, 3.971651], [4.14625, 3.87875, 3.593349], [-0.267463, 0.0, 5.67375], [2.942463, 2.675, 5.67375], [0.0, 0.0, 0.0], [2.675, 2.675, 0.0], [0.0, 0.0, 3.7825], [2.675, 2.675, 3.7825], [2.675, 0.0, 1.89125], [0.0, 2.675, 1.89125], [2.675, 0.0, 5.67375], [0.0, 2.675, 5.67375]]}, "structure_after_relaxing_A": {"symbols": ["O", "O", "O", "O", "O", "O", "O", "O", "O", "O", "O", "O", "Al", "Al", "Al", "Al", "Bi", "Bi", "Bi", "Bi"], "cell": [[5.35, 0.0, 0.0], [0.0, 5.35, 0.0], [0.0, 0.0, 7.550811]], "positions": [[1.175559, 1.497619, 7.298519], [3.850559, 1.177381, 0.252291], [1.499441, 4.172619, 7.298519], [4.174441, 3.852381, 0.252291], [0.338958, 0.077203, 1.887703], [2.336042, 2.752203, 1.887703], [1.175559, 1.497619, 4.027697], [3.850559, 1.177381, 3.523114], [1.499441, 4.172619, 4.027697], [4.174441, 3.852381, 3.523114], [5.011042, -0.077203, 5.663108], [3.013958, 2.597797, 5.663108], [0.0, 0.0, 0.0], [2.675, 2.675, 0.0], [0.0, 0.0, 3.775405], [2.675, 2.675, 3.775405], [2.707446, -0.194216, 1.887703], [-0.032446, 2.480784, 1.887703], [2.642554, 0.194216, 5.663108], [0.032446, 2.869216, 5.663108]]}}, {"material": "YAlO₃", "is_an_ordered_model_of_an_alloy": false, "strains_along_the_cell_vectors_in_the_plane_percent": [2.1, 2.1], "principal_strains_in_the_plane_percent": [2.1, 2.1], "strain_along_the_growth_percent": -1.84, "mean_bonds_A": {"Al–O": 1.924}, "mean_B_O_B_angles_degrees": {"in the plane": 152.8, "across the plane": 150.6}, "electronic_permittivity_r2scan": 3.86, "share_of_exact_exchange": 0.259, "orbitals_of_the_edges_r2scan": {"valence": {"O 2p": 0.988, "Y 4p": 0.006}, "conduction": {"O 2s": 0.048, "O 2p": 0.087, "Y 5s": 0.021, "Y 4d": 0.838}}, "gap_eV": {"r²SCAN": 5.974, "HSE06": 7.061, "dielectric-dependent hybrid": 7.916, "that hybrid with spin–orbit coupling": 7.903}, "structure_before_relaxing_A": {"symbols": ["O", "O", "O", "O", "O", "O", "O", "O", "O", "O", "O", "O", "Al", "Al", "Al", "Al", "Y", "Y", "Y", "Y"], "cell": [[5.35, 0.0, 0.0], [0.0, 5.35, 0.0], [0.0, 0.0, 7.319195]], "positions": [[1.20375, 1.47125, -0.182967], [3.87875, 1.20375, 0.182967], [1.47125, 4.14625, -0.182967], [4.14625, 3.87875, 0.182967], [0.267519, 0.0, 1.829799], [2.407481, 2.675, 1.829799], [1.20375, 1.47125, 3.842564], [3.87875, 1.20375, 3.47663], [1.47125, 4.14625, 3.842564], [4.14625, 3.87875, 3.47663], [-0.267519, 0.0, 5.489396], [2.942519, 2.675, 5.489396], [0.0, 0.0, 0.0], [2.675, 2.675, 0.0], [0.0, 0.0, 3.659597], [2.675, 2.675, 3.659597], [2.675, 0.0, 1.829799], [0.0, 2.675, 1.829799], [2.675, 0.0, 5.489396], [0.0, 2.675, 5.489396]]}, "structure_after_relaxing_A": {"symbols": ["O", "O", "O", "O", "O", "O", "O", "O", "O", "O", "O", "O", "Al", "Al", "Al", "Al", "Y", "Y", "Y", "Y"], "cell": [[5.35, 0.0, 0.0], [0.0, 5.35, 0.0], [0.0, 0.0, 7.27454]], "positions": [[1.111553, 1.567495, 6.948703], [3.786553, 1.107505, 0.325837], [1.563447, 4.242495, 6.948703], [4.238447, 3.782505, 0.325837], [0.4603, 0.125499, 1.818635], [2.2147, 2.800499, 1.818635], [1.111553, 1.567495, 3.963107], [3.786553, 1.107505, 3.311433], [1.563447, 4.242495, 3.963107], [4.238447, 3.782505, 3.311433], [4.8897, -0.125499, 5.455905], [3.1353, 2.549501, 5.455905], [0.0, -0.0, 0.0], [2.675, 2.675, 0.0], [0.0, -0.0, 3.63727], [2.675, 2.675, 3.63727], [2.717478, -0.269528, 1.818635], [-0.042478, 2.405472, 1.818635], [2.632522, 0.269528, 5.455905], [0.042478, 2.944528, 5.455905]]}}], "superlattice": {"thicknesses_A": {"BiAlO₃": 20.8, "YAlO₃": 23.6}, "atoms_held": [1, 3, 6, 8, 11, 14, 17, 20, 23, 26, 29, 31, 34, 36, 39, 42, 45, 48, 51, 53, 56, 59, 63, 66, 70, 73, 76, 79, 82, 85, 89, 92, 95, 98, 102, 105, 108, 111, 115, 118], "structure_before_relaxing_A": {"symbols": ["O", "O", "O", "O", "O", "O", "O", "O", "O", "O", "O", "O", "O", "O", "O", "O", "O", "O", "O", "O", "O", "O", "O", "O", "O", "O", "O", "O", "O", "O", "O", "O", "O", "Al", "Al", "Al", "Al", "Al", "Al", "Al", "Al", "Al", "Al", "Al", "Bi", "Bi", "Bi", "Bi", "Bi", "Bi", "Bi", "Bi", "Bi", "Bi", "Bi", "O", "O", "O", "O", "O", "O", "O", "O", "O", "O", "O", "O", "O", "O", "O", "O", "O", "O", "O", "O", "O", "O", "O", "O", "O", "O", "O", "O", "O", "O", "O", "O", "O", "O", "O", "O", "O", "O", "O", "Al", "Al", "Al", "Al", "Al", "Al", "Al", "Al", "Al", "Al", "Al", "Al", "Al", "Y", "Y", "Y", "Y", "Y", "Y", "Y", "Y", "Y", "Y", "Y", "Y", "Y"], "cell": [[5.35, 0.0, 0.0], [0.0, 5.35, 0.0], [0.0, 0.0, 44.406985]], "positions": [[1.175559, 1.497619, 44.154693], [1.175559, 1.497619, 7.298519], [1.175559, 1.497619, 14.84933], [3.850559, 1.177381, 7.803102], [3.850559, 1.177381, 15.353913], [1.499441, 4.172619, 44.154693], [1.499441, 4.172619, 7.298519], [1.499441, 4.172619, 14.84933], [4.174441, 3.852381, 7.803102], [4.174441, 3.852381, 15.353913], [0.338958, 0.077203, 1.887703], [0.338958, 0.077203, 9.438514], [0.338958, 0.077203, 16.989325], [2.336042, 2.752203, 1.887703], [2.336042, 2.752203, 9.438514], [2.336042, 2.752203, 16.989325], [1.175559, 1.497619, 4.027697], [1.175559, 1.497619, 11.578508], [1.175559, 1.497619, 19.129319], [3.850559, 1.177381, 3.523114], [3.850559, 1.177381, 11.073925], [3.850559, 1.177381, 18.624736], [1.499441, 4.172619, 4.027697], [1.499441, 4.172619, 11.578508], [1.499441, 4.172619, 19.129319], [4.174441, 3.852381, 3.523114], [4.174441, 3.852381, 11.073925], [4.174441, 3.852381, 18.624736], [5.011042, 5.272797, 5.663108], [5.011042, 5.272797, 13.213919], [3.013958, 2.597797, 5.663108], [3.013958, 2.597797, 13.213919], [3.013958, 2.597797, 20.76473], [-0.0, -0.0, 0.0], [-0.0, -0.0, 7.550811], [-0.0, -0.0, 15.101622], [2.675, 2.675, 7.550811], [2.675, 2.675, 15.101622], [-0.0, -0.0, 3.775405], [-0.0, -0.0, 11.326216], [-0.0, -0.0, 18.877027], [2.675, 2.675, 3.775405], [2.675, 2.675, 11.326216], [2.675, 2.675, 18.877027], [2.707446, 5.155784, 1.887703], [2.707446, 5.155784, 9.438514], [2.707446, 5.155784, 16.989325], [5.317554, 2.480784, 1.887703], [5.317554, 2.480784, 9.438514], [5.317554, 2.480784, 16.989325], [2.642554, 0.194216, 5.663108], [2.642554, 0.194216, 13.213919], [0.032446, 2.869216, 5.663108], [0.032446, 2.869216, 13.213919], [0.032446, 2.869216, 20.76473], [1.111553, 1.567495, 22.257528], [1.111553, 1.567495, 29.532068], [1.111553, 1.567495, 36.806608], [3.786553, 1.107505, 22.909202], [3.786553, 1.107505, 30.183742], [3.786553, 1.107505, 37.458282], [3.786553, 1.107505, 0.325837], [1.563447, 4.242495, 22.257528], [1.563447, 4.242495, 29.532068], [1.563447, 4.242495, 36.806608], [4.238447, 3.782505, 22.909202], [4.238447, 3.782505, 30.183742], [4.238447, 3.782505, 37.458282], [4.238447, 3.782505, 0.325837], [0.4603, 0.125499, 24.402], [0.4603, 0.125499, 31.67654], [0.4603, 0.125499, 38.95108], [2.2147, 2.800499, 24.402], [2.2147, 2.800499, 31.67654], [2.2147, 2.800499, 38.95108], [1.111553, 1.567495, 26.546472], [1.111553, 1.567495, 33.821012], [1.111553, 1.567495, 41.095552], [3.786553, 1.107505, 25.894798], [3.786553, 1.107505, 33.169338], [3.786553, 1.107505, 40.443878], [1.563447, 4.242495, 26.546472], [1.563447, 4.242495, 33.821012], [1.563447, 4.242495, 41.095552], [4.238447, 3.782505, 25.894798], [4.238447, 3.782505, 33.169338], [4.238447, 3.782505, 40.443878], [4.8897, 5.224501, 20.76473], [4.8897, 5.224501, 28.03927], [4.8897, 5.224501, 35.31381], [4.8897, 5.224501, 42.58835], [3.1353, 2.549501, 28.03927], [3.1353, 2.549501, 35.31381], [3.1353, 2.549501, 42.58835], [-0.0, -0.0, 22.583365], [-0.0, -0.0, 29.857905], [-0.0, -0.0, 37.132445], [2.675, 2.675, 22.583365], [2.675, 2.675, 29.857905], [2.675, 2.675, 37.132445], [2.675, 2.675, 0.0], [-0.0, -0.0, 26.220635], [-0.0, -0.0, 33.495175], [-0.0, -0.0, 40.769715], [2.675, 2.675, 26.220635], [2.675, 2.675, 33.495175], [2.675, 2.675, 40.769715], [2.717478, 5.080472, 24.402], [2.717478, 5.080472, 31.67654], [2.717478, 5.080472, 38.95108], [5.307522, 2.405472, 24.402], [5.307522, 2.405472, 31.67654], [5.307522, 2.405472, 38.95108], [2.632522, 0.269528, 20.76473], [2.632522, 0.269528, 28.03927], [2.632522, 0.269528, 35.31381], [2.632522, 0.269528, 42.58835], [0.042478, 2.944528, 28.03927], [0.042478, 2.944528, 35.31381], [0.042478, 2.944528, 42.58835]]}, "structure_after_relaxing_A": {"symbols": ["O", "O", "O", "O", "O", "O", "O", "O", "O", "O", "O", "O", "O", "O", "O", "O", "O", "O", "O", "O", "O", "O", "O", "O", "O", "O", "O", "O", "O", "O", "O", "O", "O", "Al", "Al", "Al", "Al", "Al", "Al", "Al", "Al", "Al", "Al", "Al", "Bi", "Bi", "Bi", "Bi", "Bi", "Bi", "Bi", "Bi", "Bi", "Bi", "Bi", "O", "O", "O", "O", "O", "O", "O", "O", "O", "O", "O", "O", "O", "O", "O", "O", "O", "O", "O", "O", "O", "O", "O", "O", "O", "O", "O", "O", "O", "O", "O", "O", "O", "O", "O", "O", "O", "O", "O", "Al", "Al", "Al", "Al", "Al", "Al", "Al", "Al", "Al", "Al", "Al", "Al", "Al", "Y", "Y", "Y", "Y", "Y", "Y", "Y", "Y", "Y", "Y", "Y", "Y", "Y"], "cell": [[5.35, 0.0, 0.0], [0.0, 5.35, 0.0], [0.0, 0.0, 44.406985]], "positions": [[1.137579, 1.541767, 44.091524], [1.175559, 1.497619, 7.298519], [1.179728, 1.496306, 14.852417], [3.850559, 1.177381, 7.803102], [3.860975, 1.188743, 15.359508], [1.537238, 4.216746, 44.091564], [1.499441, 4.172619, 7.298519], [1.492854, 4.166785, 14.841312], [4.174441, 3.852381, 7.803102], [4.176293, 3.854266, 15.353079], [0.349784, 0.072056, 1.877643], [0.338958, 0.077203, 9.438514], [0.34647, 0.0736, 16.996019], [2.325218, 2.74708, 1.877678], [2.336042, 2.752203, 9.438514], [2.328375, 2.757406, 16.995903], [1.185614, 1.485766, 4.034127], [1.175559, 1.497619, 11.578508], [1.195894, 1.488437, 19.159436], [3.850716, 1.178575, 3.521142], [3.850559, 1.177381, 11.073925], [3.835576, 1.162638, 18.621396], [1.489361, 4.16077, 4.034139], [1.499441, 4.172619, 11.578508], [1.549257, 4.22119, 19.175564], [4.174273, 3.85358, 3.521146], [4.174441, 3.852381, 11.073925], [4.185919, 3.849757, 18.598489], [5.011951, 5.273598, 5.663263], [5.011042, 5.272797, 13.213919], [3.013044, 2.598548, 5.663266], [3.013958, 2.597797, 13.213919], [3.047788, 2.552299, 20.738707], [-0.000796, 0.015486, -0.001091], [0.0, 0.0, 7.550811], [0.005449, -0.001182, 15.104134], [2.675, 2.675, 7.550811], [2.673072, 2.68016, 15.103573], [0.003068, 0.002029, 3.775015], [0.0, 0.0, 11.326216], [0.001402, 0.004205, 18.882837], [2.671891, 2.676988, 3.775076], [2.675, 2.675, 11.326216], [2.682742, 2.686168, 18.876331], [2.710065, 5.183088, 1.895242], [2.707446, 5.155784, 9.438514], [2.710936, 5.170975, 17.010446], [5.314844, 2.508128, 1.895179], [5.317554, 2.480784, 9.438514], [5.309576, 2.487133, 16.962218], [2.639292, 0.193534, 5.66491], [2.642554, 0.194216, 13.213919], [0.035736, 2.868536, 5.664834], [0.032446, 2.869216, 13.213919], [0.049313, 2.861325, 20.725604], [1.152846, 1.527701, 22.296131], [1.111553, 1.567495, 29.532068], [1.11155, 1.567546, 36.805579], [3.806812, 1.123332, 22.897803], [3.786553, 1.107505, 30.183742], [3.78652, 1.108073, 37.457829], [3.79773, 1.12777, 0.26747], [1.584212, 4.252812, 22.266609], [1.563447, 4.242495, 29.532068], [1.563388, 4.242551, 36.805589], [4.225938, 3.800686, 22.914709], [4.238447, 3.782505, 30.183742], [4.238393, 3.783073, 37.457848], [4.227151, 3.802755, 0.267423], [0.455716, 0.116967, 24.406032], [0.4603, 0.125499, 31.67654], [0.460487, 0.126305, 38.949421], [2.21691, 2.803318, 24.404038], [2.2147, 2.800499, 31.67654], [2.214348, 2.80132, 38.949405], [1.109827, 1.568982, 26.543781], [1.111553, 1.567495, 33.821012], [1.1108, 1.568248, 41.093476], [3.786809, 1.109413, 25.892715], [3.786553, 1.107505, 33.169338], [3.784226, 1.106335, 40.444129], [1.56409, 4.243288, 26.548899], [1.563447, 4.242495, 33.821012], [1.564006, 4.243262, 41.093461], [4.239093, 3.781672, 25.897366], [4.238447, 3.782505, 33.169338], [4.240582, 3.78133, 40.444129], [4.917081, 5.289568, 20.738798], [4.889068, 5.22518, 28.039505], [4.8897, 5.224501, 35.31381], [4.900348, 5.232009, 42.580601], [3.134993, 2.54893, 28.039481], [3.1353, 2.549501, 35.31381], [3.124417, 2.557034, 42.580592], [0.006432, -0.0143, 22.580022], [0.0, 0.0, 29.857905], [0.000106, 0.000423, 37.131659], [2.681432, 2.67378, 22.586207], [2.675, 2.675, 29.857905], [2.674802, 2.675427, 37.131657], [2.67566, 2.69049, -0.001093], [-0.000757, -0.002664, 26.221245], [0.0, 0.0, 33.495175], [0.002409, 5.1e-05, 40.767386], [2.675375, 2.680073, 26.221134], [2.675, 2.675, 33.495175], [2.672396, 2.675072, 40.767375], [2.715754, 5.091853, 24.394937], [2.717478, 5.080472, 31.67654], [2.718008, 5.080713, 38.950498], [5.307508, 2.402927, 24.407957], [5.307522, 2.405472, 31.67654], [5.306833, 2.40571, 38.950513], [2.644596, 0.245105, 20.726283], [2.632131, 0.270407, 28.03903], [2.632522, 0.269528, 35.31381], [2.635882, 0.265411, 42.588366], [0.042432, 2.94441, 28.040059], [0.042478, 2.944528, 35.31381], [0.038866, 2.94041, 42.588366]]}}, "run_times": ["r²SCAN relaxation of a strained layer in the DFT code, 4 runs (20 atoms): 15 to 39 s each on 16 vCPUs (AMD EPYC, Intel Xeon).", "r²SCAN bands and permittivity of a strained layer in the DFT code, 2 runs (20 atoms): 58 to 95 s each on 16 vCPUs (Intel Xeon).", "r²SCAN, HSE06, dielectric-dependent hybrid and spin–orbit levels of a strained layer in the DFT code, 2 runs (20 atoms): 90 to 116 s each on 16 vCPUs (Intel Xeon).", "r²SCAN relaxation of the superlattice (120 atoms): 138 s on 16 vCPUs (Intel Xeon)."]}